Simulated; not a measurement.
{"formula": "Al2V4O9", "space_group": "C2/c", "property": "surface energy and band edges", "of": {"face": "(1 1 0)", "terminations": ["half a plane of O, with half a plane of Al2O at 0.13 Å, half a plane of O at 0.26 Å and O at 1.36 Å beneath it as cut", "half a plane of O, with half a plane of Al2O at 0.13 Å, half a plane of O at 0.26 Å and O at 1.36 Å beneath it as cut"]}, "method": {"name": "r²SCAN+U (U = 1 eV on V) on a slab", "program": "dft"}, "notes": ["The cut isn't flat, but goes round some atoms.", "The cut breaks 11.9 Al–O (1.86 to 1.99 Å) and 11.9 V–O (1.92 to 2.11 Å) bonds per nm², for the two new faces together.", "The slab's two sides end in the same planes, but their atoms may lie differently, so its energy and stress are their means, and any pair of numbers has one for each.", "In the slab, the orbitals that have a U started from the crystal's own filling. The free atoms were slightly shaken. The outer ions' other fillings weren't searched, and one may lie lower.", "The slab is bare and stoichiometric. A learned potential (PET-OMat) chose its cut and starting positions, from which r²SCAN+U relaxed it.", "The remaining notes are on the crystal's structure and ground state.", "In our tests on oxides, the gap in r²SCAN with a U missed measured ones by 0.5 eV on average, and was about as often too wide as too narrow.", "r²SCAN+U can choose the wrong magnetic order, or give one to a crystal that really has none.", "With a U, an order of the d orbitals can distort a crystal far more than it really does."], "caution": "Some of these results are doubtful; see the notes after them.", "structure": {"cell": {"a": 8.612, "b": 4.951, "c": 13.522, "beta": 90.79}, "sites": [["Al", "8f", 0.001, 0.0047, 0.1504], ["V", "8f", 0.1643, 0.5, 0.0169], ["V", "8f", 0.165, 0.4909, 0.8139], ["O", "4e", 0, 0.2917, 0.25], ["O", "8f", 0.0098, 0.3272, 0.914], ["O", "8f", 0.1467, 0.1419, 0.7525], ["O", "8f", 0.1605, 0.1953, 0.4141], ["O", "8f", 0.1735, 0.1471, 0.0859]], "relaxed_in": "r²SCAN+U (U = 1 eV on V)", "starting_structure": "a calculated one from the Alexandria database", "slab": {"atoms": 180, "thickness_A": 12.9, "surface_cell": {"a": 9.93, "b": 13.52, "gamma": 89.3}}}, "values": {"mean_surface_energy_J_per_m2": null, "ionisation_energy_eV": null, "electron_affinity_eV": null}, "ground_state": {"method": "r²SCAN+U", "program": "dft", "energy_above_hull_meV_per_atom": 30, "magnetic_order": "antiferromagnetic", "kind_of_order_is_decided_in_this_method": false}, "notes_on_the_results": {"notes": ["The slab, or the cell that it's set against, may not have kept the crystal's state of spins and orbitals. So its figures are unreliable, and none is given as a value.", "The remaining notes are on the crystal's structure and ground state.", "The crystal's relaxation began in space group P-3c1 with 30 atoms in the primitive cell, and didn't keep that symmetry.", "The magnetic order is undecided, since the states that were compared may fill their orbitals differently.", "In rougher runs, whose k-points may differ, another magnetic order lies only 2.2 meV per V above the one that is given, and has a gap in r²SCAN+U that is about 0.5 eV wider.", "Against the structure on which the magnetic orders were first compared, the lowest one's relaxation shifts atoms by up to 0.05 Å."], "on_the_method": {"known_error": "None applies, since it gives no value."}}, "run_times": {"this_property": ["The learned potential PET-OMat, first guess at the structure, which DFT may not use (60 atoms): 11 s on 4 vCPUs (AMD EPYC).", "The learned potential PET-OMat, screening and relaxations of candidate slabs, 6 runs: from 8 s (at most 96 atoms) to 13 min (at most 200 atoms, 11 faces) on 16 vCPUs (AMD EPYC), summing to 20 min.", "r²SCAN+U relaxation in a fixed cell, 8 runs (spin-polarised): from 3.8 min (60 atoms, 15 k-points, cell with vacuum, 7 steps) to 32 min (180 atoms, 6 k-points, cell with vacuum, 10 steps) on 16 vCPUs (AMD EPYC), summing to 1.9 h.", "r²SCAN+U single point, 11 runs (spin-polarised): from 34 s (60 atoms, 72 k-points) to 23 min (180 atoms, 18 k-points, cell with vacuum) on 16 vCPUs (AMD EPYC), summing to 59 min.", "r²SCAN+U single point with band energies, 4 runs (spin-polarised): from 17 s (60 atoms, 18 k-points, bands at 1 k-point) to 18 min (180 atoms, 18 k-points, bands at 22 k-points, cell with vacuum) on 16 vCPUs (AMD EPYC), summing to 28 min.", "HSE06 single point with band energies (60 atoms, 18 k-points, bands at 1 k-point, spin-polarised): 2.0 min on 32 vCPUs (AMD EPYC).", "HSE06 single point, with its SCF unconverged (60 atoms, 8 k-points, spin-polarised, cell with vacuum): 11 min on 16 vCPUs (AMD EPYC).", "HSE06 single point, with its SCF unconverged (120 atoms, 8 k-points, spin-polarised, cell with vacuum): 42 min on 32 vCPUs (Intel Xeon).", "HSE06 single point (60 atoms, 8 k-points, spin-polarised, cell with vacuum): 6.0 h on 16 vCPUs (AMD EPYC).", "HSE06 single point (120 atoms, 8 k-points, spin-polarised, cell with vacuum): 8.6 h on 32 vCPUs (Intel Xeon).", "Together these used 454 vCPU-hours.", "These runs were for 3 cuts of its faces together."]}}